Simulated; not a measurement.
{"formula": "LiSc3I8", "space_group": "R-3m", "property": "orbital make-up of the electronic states", "method": {"name": "r²SCAN+rVV10, with Löwdin's projections of the states", "program": "our DFT code", "known_error": "In our tests on 61 crystals, our DFT code and VASP agreed within 0.05 eV on a centre and 1 point on a share nine times in ten, but another choice of orbitals often changes a share by 10 to 60% of itself, and typically moves a centre by 0.1 eV, or by 0.3 for an early metal's d and 0.7 for a metal's p."}, "notes": ["Our DFT code projects the states on free atoms' orbitals, made orthogonal by Löwdin's method, and our own script averages over energy, so counts and shares are approximate.", "A shell's centre is the mean energy of the middle 80% of its filled states, over all its element's atoms, and its marks are the means around their 10% and 90% points. Its count includes its share of the bonds, so a formally empty shell has one too.", "Energies are from the Fermi level, and states are counted down to −17 eV. A shell may have gaps between its marks, so its centre is a mean and needn't be a level. Weight in a distant band can pull a mark far out, and the centre too.", "Densities of states are of both spins, and are converged to about 5%, except beside narrow peaks and in dips. Those at the Fermi level are averaged over about 0.1 eV, so beside a steep edge they take in its tail.", "The rest of the states lies in shells that aren't named, such as most elements' outer s, or in no orbital, as between the atoms. Most metals' empty p shells aren't projected on, so their neighbours' counts and shares take in part of that weight.", "The d shell of Sc is wide enough to take in part of the neighbours' states, so its weight in the filled states and at the Fermi level can be too high.", "These states are calculated without spin–orbit coupling, which would split I 5p.", "The remaining notes are on the crystal's structure and ground state.", "Without a U, r²SCAN+rVV10 can turn an insulating oxide or halide with moments into a metal.", "r²SCAN+rVV10 can give a metal moments that are too large, or that the real one lacks, and can choose the wrong order."], "caution": "The crystal's structure or ground state is in some doubt; see the notes after the results.", "values": {"filled_shells": {"Sc 3d": {"electrons_per_atom": 1.8, "centre_eV": -3.21, "lower_mark_eV": null, "upper_mark_eV": -0.2}, "I 5p": {"electrons_per_atom": 5.4, "centre_eV": -4.41, "lower_mark_eV": -5.7, "upper_mark_eV": -3.2}}, "states_at_the_fermi_level_per_eV_per_atom": 0.26, "mean_states_per_eV_per_atom_in_ranges_from_the_fermi_level": {"−1.5 to 0 eV": 0.11, "−0.3 to 0 eV": 0.29, "0 to 0.3 eV": 0.32, "0 to 1.5 eV": 0.86}, "shares_at_the_fermi_level_percent": {"Sc 3d": 88, "I 5p": 9, "the rest": 4}, "states_at_the_fermi_level_per_eV_per_atom_of_its_element": {"Sc 3d": 0.91, "I 5p": 0.035}}, "structure": {"cell": {"a": 8.223, "c": 20.936}, "sites": [["Li", "3a", 0, 0, 0], ["Sc", "9e", 0.5, 0, 0], ["I", "6c", 0, 0, 0.249], ["I", "18h", 0.1661, 0.8339, 0.5848]], "relaxed_in": "r²SCAN+rVV10", "starting_structure": "a calculated one from the Alexandria database"}, "ground_state": {"method": "r²SCAN+rVV10", "program": "our DFT code", "energy_above_hull_meV_per_atom": 1, "magnetic_order": "ferromagnetic", "kind_of_order_is_decided_in_this_method": false}, "notes_on_the_results": {"notes": ["Part of Sc 3d lies far down, among the s bands, which pull its lower mark down to −8.3 eV, so that isn't given as a value.", "Within 1.5 eV of the Fermi level the density of states, per eV and atom and averaged over about 0.1 eV, is highest (1.47) at +0.80 eV. It stays above half of that from +0.43 to +1.13 eV. Unaveraged, it is under 0.002, as in a gap or a very light band, from about −2.68 to −0.58 eV.", "The remaining notes are on the crystal's structure and ground state.", "The crystal's relaxation began in space group C2/m with 12 atoms in the primitive cell, and ended within 0.03 Å of the higher symmetry of space group R-3m.", "The magnetic order is undecided, since the lowest states are too close to rank with confidence."]}, "run_times": {"this_property": ["Our DFT code, r²SCAN+rVV10 single point with density of states (12 atoms, 6×6×6 k-mesh, 11×11×11 k-mesh for the density of states, spin-polarised): 4.5 min on 16 vCPUs (Intel Xeon)."]}}